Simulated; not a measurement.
{"material": "ZrRuSi on AlGaSb₂(001)", "family": "metallic compounds on III–V and II–VI semiconductors", "design": {"semiconductor": "AlGaSb2", "face": "(001)", "contact": "ZrRuSi"}, "name": "ZrRuSi on AlGaSb₂(001)", "semiconductor": "AlGaSb2", "semiconductor_face": "(001)", "contact": "ZrRuSi", "contact_structure": "relaxed from COD 1527597", "contact_space_group": "P-62m", "spin": "none, so any magnetic order is left out", "terminating_element": null, "segregated_element": null, "method": "Periodic cells of alternating semiconductor and contact, each with two interfaces and its own orientation of the contact, which takes the strain. The learned potential PET-MAD chose each cell's endings and arrangement. Our DFT code then relaxed all but the semiconductor's middle in r²SCAN (PAW, 480 eV). A barrier joins r²SCAN's Fermi level to the bulk's HSE06 band edges through the electrostatic potential in that middle, with spin–orbit coupling in the valence edge. It and the interface energy are means of the cell's two interfaces. The interface energy is against the bulk semiconductor and the strained contact, whose strain energy is the learned potential's, at the chemical potentials given, which are in the middle of any range that is left free, and against the pure element for any added atoms. That with no reservoir has each cell at the potentials that favour it least, of those that the two crystals allow with the difference between the two mixed elements held as given. A relaxation has settled once its forces are under 0.12 eV/Å and the next step promises under 0.03 eV, or once they are under 0.35 eV/Å and two steps have gained under 0.03 eV.", "check_against_measurements": {"summary": "This method failed its comparison with measurements on such contacts. Against 47 published barriers of cleanly laid contacts on III–V crystals, nearly all pure metals and two on an antimony-covered face, it was 0.30 eV off (root mean square), and 0.19 eV too low on average. The difference between two contacts on one crystal was 0.22 eV off, which is worse than the 0.17 eV of predicting none, though the difference between two semiconductors under one metal did beat that. These compounds, the ordered alloys and interface energies are unchecked. So these values are this method's, and aren't known to be a real contact's.", "properties": {}}, "notes": ["every interface is clean and at 0 K; the search lets the outer 3 to 4 Å of each crystal mix, which for a reactive metal can take up most or all of the contact, as that may be only 11 Å thick", "the search is short and can miss the lowest arrangement, and the barriers have no image lowering or band bending", "the k-mesh is shifted to leave out the zone's centre, so states at a band's very edge aren't sampled; a negative barrier means that the Fermi level lies in the band, and its size is rough", "VASP supplied the band edges' small steps from the k-mesh to the true extrema, and the spin–orbit shift", "the two mixed elements' chemical potentials differ as the energies of formation of AlSb and GaSb do, or as nearly as the contact allows", "AlGaSb₂ is an ordered crystal, which stands for the alloy with equal parts", "a parent compound's calculated gap is 0.2 to 0.4 eV too narrow, so this crystal's is probably narrower than the real alloy's"], "caution": "Some of these results are doubtful; see the notes after them.", "electron_barrier_eV": 0.66, "hole_barrier_eV": 0.19, "hse06_band_gap_eV": 0.85, "interface_energy_J_per_m2": 1.07, "interface_energy_with_no_reservoir_J_per_m2": 2.48, "values_are": "means over the cells", "cells_without_a_result": 0, "barrier_standard_error_eV": 0.11, "barrier_standard_error_is": "from the difference between a cell's two interfaces", "chemical_potentials_against_the_elements_eV": {"Al": -0.3, "Ga": -0.23, "Sb": -0.23, "Zr": -0.99, "Ru": -0.99, "Si": -0.99}, "cells": [{"contact_face": "(10-10)", "contact_strains_percent": [3.2, -6.8], "area_angstrom2": 95.0, "formula": "Al20Ga21Ru26Sb46Si24Zr32", "electron_barrier_eV": 0.66, "hole_barrier_eV": 0.18, "interface_energy_J_per_m2": 1.07, "rough_electron_barriers_at_the_semiconductors_upper_and_lower_faces_from_the_field_in_its_middle_eV": [0.8, 0.52], "k_mesh": [4, 4, 1], "largest_force_eV_per_angstrom": 0.07, "relaxation_settled": true, "thickest_mixed_layer_angstrom": 0.1, "contact_atoms": 82, "contact_atoms_over_3.6_angstrom_from_the_semiconductors": 52, "structure_from_the_learned_potential": {"lattice_angstrom": [[4.358, 8.716, 0.0], [-8.716, 4.358, 0.0], [5.265, 2.52, 40.655]], "species": ["Ru", "Ru", "Ru", "Ru", "Si", "Si", "Si", "Si", "Zr", "Zr", "Zr", "Zr", "Zr", "Zr", "Zr", "Zr", "Al", "Sb", "Ru", "Sb", "Sb", "Sb", "Sb", "Sb", "Al", "Al", "Al", "Al", "Sb", "Sb", "Sb", "Sb", "Sb", "Ga", "Ga", "Ga", "Ga", "Ga", "Sb", "Sb", "Sb", "Sb", "Sb", "Al", "Al", "Al", "Al", "Al", "Sb", "Sb", "Sb", "Sb", "Sb", "Ga", "Ga", "Ga", "Ga", "Ga", "Sb", "Sb", "Sb", "Sb", "Sb", "Al", "Al", "Al", "Al", "Al", "Sb", "Sb", "Sb", "Sb", "Sb", "Ga", "Ga", "Ga", "Ga", "Ga", "Sb", "Sb", "Sb", "Sb", "Sb", "Al", "Al", "Al", "Al", "Al", "Sb", "Sb", "Sb", "Sb", "Sb", "Ga", "Ga", "Ga", "Ga", "Ga", "Sb", "Sb", "Sb", "Sb", "Sb", "Ru", "Ga", "Zr", "Zr", "Zr", "Zr", "Zr", "Zr", "Zr", "Zr", "Si", "Si", "Si", "Si", "Ru", "Ru", "Ru", "Ru", "Si", "Si", "Si", "Si", "Ru", "Ru", "Ru", "Ru", "Zr", "Zr", "Zr", "Zr", "Ru", "Ru", "Ru", "Ru", "Si", "Si", "Si", "Si", "Zr", "Zr", "Zr", "Zr", "Zr", "Zr", "Zr", "Zr", "Si", "Si", "Si", "Si", "Ru", "Ru", "Ru", "Ru", "Si", "Si", "Si", "Si", "Ru", "Ru", "Ru", "Ru", "Zr", "Zr", "Zr", "Zr"], "cartesian_positions_angstrom": [[-1.331, 8.725, -16.107], [0.972, 2.222, -16.06], [1.642, 9.703, -16.037], [-4.748, 7.625, -16.02], [-3.914, 5.109, -15.672], [2.67, 7.422, -15.668], [-7.106, 4.112, -15.615], [-0.636, 6.274, -15.622], [1.675, 4.974, -15.272], [-3.723, 10.328, -15.026], [-1.636, 3.884, -14.917], [-4.964, 2.612, -14.995], [0.496, 8.049, -14.054], [-2.726, 6.994, -14.094], [-0.37, 0.48, -14.055], [-5.81, 5.677, -13.813], [-5.081, 8.351, -13.357], [0.698, 3.134, -13.312], [-2.59, 12.021, -13.24], [-2.788, 1.861, -13.195], [2.83, 6.585, -12.855], [-1.98, 9.364, -12.604], [-3.176, 4.825, -12.268], [-6.447, 5.366, -10.947], [-2.292, 6.947, -10.902], [-2.211, 11.352, -10.656], [-2.219, 1.213, -10.557], [2.202, 7.358, -10.356], [0.013, 2.111, -9.361], [-0.112, 6.578, -9.32], [-4.34, 2.181, -9.231], [-4.348, 6.565, -9.205], [-4.33, 10.897, -9.107], [-4.312, 4.366, -7.694], [-4.385, 8.7, -7.646], [0.008, 0.04, -7.665], [0.002, 4.36, -7.774], [-0.032, 8.721, -7.703], [-6.537, 4.358, -6.152], [2.179, 4.358, -6.152], [2.179, 8.716, -6.152], [-2.179, 4.358, -6.152], [-2.179, 8.716, -6.152], [-2.179, 10.896, -4.608], [-6.537, 6.537, -4.608], [2.179, 6.537, -4.608], [-2.179, 2.179, -4.608], [-2.179, 6.537, -4.608], [-4.358, 2.179, -3.064], [-4.358, 6.537, -3.064], [-4.358, 10.896, -3.064], [0.0, 2.179, -3.064], [0.0, 6.537, -3.064], [-4.358, 4.358, -1.532], [-4.358, 8.716, -1.532], [0.0, 0.0, -1.532], [0.0, 4.358, -1.532], [0.0, 8.716, -1.532], [-6.537, 4.358, 0.0], [2.179, 4.358, 0.0], [2.179, 8.716, 0.0], [-2.179, 4.358, 0.0], [-2.179, 8.716, 0.0], [-2.179, 10.896, 1.544], [-6.537, 6.537, 1.544], [2.179, 6.537, 1.544], [-2.179, 2.179, 1.544], [-2.179, 6.537, 1.544], [-4.358, 2.179, 3.088], [-4.358, 6.537, 3.088], [-4.358, 10.896, 3.088], [0.0, 2.179, 3.088], [0.0, 6.537, 3.088], [-4.358, 4.358, 4.62], [-4.358, 8.716, 4.62], [0.0, 0.0, 4.62], [0.0, 4.358, 4.62], [0.0, 8.716, 4.62], [-6.537, 4.358, 6.152], [2.179, 4.358, 6.152], [2.179, 8.716, 6.152], [-2.179, 4.358, 6.152], [-2.179, 8.716, 6.152], [-2.25, 10.9, 7.694], [-6.517, 6.535, 7.768], [2.114, 6.482, 7.72], [-2.152, 2.195, 7.632], [-2.164, 6.558, 7.698], [-4.346, 2.254, 9.097], [-4.418, 10.756, 9.256], [-0.051, 2.249, 9.263], [-4.279, 6.521, 9.302], [-0.06, 6.454, 9.331], [0.95, 8.746, 10.269], [3.45, 8.68, 10.288], [-3.515, 4.295, 10.716], [-4.122, 8.643, 11.002], [-0.621, 4.319, 11.047], [-6.718, 8.134, 11.947], [0.43, 10.133, 12.585], [-1.692, 6.71, 12.803], [-8.678, 4.412, 12.922], [-5.106, 5.455, 12.971], [-2.723, 9.179, 13.06], [1.49, 7.632, 13.188], [-2.702, 4.002, 13.531], [-4.997, 10.329, 13.548], [-1.882, 11.68, 13.842], [0.466, 5.176, 13.85], [-7.249, 6.42, 14.62], [-3.886, 7.412, 14.768], [-1.84, 0.899, 14.963], [-0.678, 8.504, 14.915], [-0.807, 3.355, 15.324], [-4.068, 2.348, 15.376], [-3.011, 9.888, 15.387], [-6.173, 8.788, 15.422], [-1.7, 5.772, 15.792], [-3.987, 12.224, 15.766], [-4.665, 4.744, 15.763], [1.745, 6.894, 15.837], [2.994, 8.326, 17.336], [-0.232, 7.094, 17.2], [-6.763, 4.916, 16.923], [-3.554, 6.194, 17.28], [-2.3, 8.29, 17.265], [-5.837, 7.095, 17.244], [0.715, 9.285, 17.288], [-0.1, 1.754, 17.224], [-4.828, 10.013, 17.346], [0.634, 4.513, 17.259], [-1.557, 11.089, 17.262], [-2.635, 3.486, 17.306], [-3.671, 12.424, 18.681], [1.572, 6.885, 18.743], [-4.989, 4.716, 18.678], [-1.573, 5.841, 18.717], [-2.946, 9.901, 19.244], [-6.27, 8.785, 19.248], [-4.078, 2.257, 19.222], [-0.762, 3.352, 19.218], [-1.782, 0.899, 19.622], [-0.695, 8.506, 19.695], [-7.216, 6.284, 19.608], [-3.981, 7.446, 19.627], [-5.041, 10.646, 20.776], [0.38, 5.258, 20.769], [-6.141, 3.089, 20.756], [-2.871, 4.138, 20.713], [-8.436, 4.427, 21.148], [1.415, 7.705, 21.159], [-5.129, 5.551, 21.159], [-1.912, 6.614, 21.164], [-0.611, 2.536, 21.641], [0.689, 10.217, 21.669], [-5.878, 8.044, 21.707], [-2.857, 9.061, 21.694], [-2.41, 2.771, 23.232], [-1.329, 10.483, 23.033], [0.788, 4.018, 23.091], [-4.578, 9.283, 23.438], [-3.641, 11.469, 23.138], [2.08, 6.092, 23.139], [-4.469, 3.934, 23.112], [-1.473, 4.937, 23.156], [2.803, 8.878, 23.113], [-0.465, 7.824, 23.066], [-7.016, 5.649, 23.076], [-3.716, 6.746, 23.136]]}, "structure_relaxed_in_r2scan": {"lattice_angstrom": [[4.358, 8.716, 0.0], [-8.716, 4.358, 0.0], [5.229, 2.512, 40.771]], "species": ["Ru", "Ru", "Ru", "Ru", "Si", "Si", "Si", "Si", "Zr", "Zr", "Zr", "Zr", "Zr", "Zr", "Zr", "Zr", "Al", "Sb", "Ru", "Sb", "Sb", "Sb", "Sb", "Sb", "Al", "Al", "Al", "Al", "Sb", "Sb", "Sb", "Sb", "Sb", "Ga", "Ga", "Ga", "Ga", "Ga", "Sb", "Sb", "Sb", "Sb", "Sb", "Al", "Al", "Al", "Al", "Al", "Sb", "Sb", "Sb", "Sb", "Sb", "Ga", "Ga", "Ga", "Ga", "Ga", "Sb", "Sb", "Sb", "Sb", "Sb", "Al", "Al", "Al", "Al", "Al", "Sb", "Sb", "Sb", "Sb", "Sb", "Ga", "Ga", "Ga", "Ga", "Ga", "Sb", "Sb", "Sb", "Sb", "Sb", "Al", "Al", "Al", "Al", "Al", "Sb", "Sb", "Sb", "Sb", "Sb", "Ga", "Ga", "Ga", "Ga", "Ga", "Sb", "Sb", "Sb", "Sb", "Sb", "Ru", "Ga", "Zr", "Zr", "Zr", "Zr", "Zr", "Zr", "Zr", "Zr", "Si", "Si", "Si", "Si", "Ru", "Ru", "Ru", "Ru", "Si", "Si", "Si", "Si", "Ru", "Ru", "Ru", "Ru", "Zr", "Zr", "Zr", "Zr", "Ru", "Ru", "Ru", "Ru", "Si", "Si", "Si", "Si", "Zr", "Zr", "Zr", "Zr", "Zr", "Zr", "Zr", "Zr", "Si", "Si", "Si", "Si", "Ru", "Ru", "Ru", "Ru", "Si", "Si", "Si", "Si", "Ru", "Ru", "Ru", "Ru", "Zr", "Zr", "Zr", "Zr"], "cartesian_positions_angstrom": [[-1.475, 8.732, -16.176], [0.957, 2.168, -16.073], [1.582, 9.72, -16.067], [-4.707, 7.64, -16.1], [-3.927, 5.08, -15.689], [2.652, 7.416, -15.722], [-7.166, 4.068, -15.643], [-0.691, 6.3, -15.636], [1.642, 5.033, -15.21], [-3.776, 10.25, -15.184], [-1.664, 3.898, -14.922], [-4.995, 2.61, -14.991], [0.55, 8.006, -14.09], [-2.782, 6.942, -14.064], [-0.43, 0.485, -14.102], [-5.826, 5.582, -13.776], [-5.102, 8.29, -13.349], [0.709, 3.083, -13.374], [-2.719, 11.986, -13.25], [-2.805, 1.866, -13.224], [2.937, 6.564, -12.846], [-1.921, 9.388, -12.862], [-3.102, 4.804, -12.224], [-6.442, 5.377, -10.907], [-2.292, 6.937, -10.873], [-2.269, 11.372, -10.71], [-2.246, 1.175, -10.531], [2.206, 7.306, -10.37], [0.007, 2.105, -9.375], [-0.105, 6.561, -9.311], [-4.389, 2.175, -9.262], [-4.334, 6.581, -9.161], [-4.331, 10.899, -9.089], [-4.312, 4.356, -7.692], [-4.381, 8.716, -7.623], [0.014, 0.047, -7.653], [-0.0, 4.352, -7.758], [-0.035, 8.716, -7.697], [-6.537, 4.358, -6.152], [2.179, 4.358, -6.152], [2.179, 8.716, -6.152], [-2.179, 4.358, -6.152], [-2.179, 8.716, -6.152], [-2.179, 10.896, -4.608], [-6.537, 6.537, -4.608], [2.179, 6.537, -4.608], [-2.179, 2.179, -4.608], [-2.179, 6.537, -4.608], [-4.358, 2.179, -3.064], [-4.358, 6.537, -3.064], [-4.358, 10.896, -3.064], [0.0, 2.179, -3.064], [0.0, 6.537, -3.064], [-4.358, 4.358, -1.532], [-4.358, 8.716, -1.532], [0.0, 0.0, -1.532], [0.0, 4.358, -1.532], [0.0, 8.716, -1.532], [-6.537, 4.358, 0.0], [2.179, 4.358, 0.0], [2.179, 8.716, 0.0], [-2.179, 4.358, 0.0], [-2.179, 8.716, 0.0], [-2.179, 10.896, 1.544], [-6.537, 6.537, 1.544], [2.179, 6.537, 1.544], [-2.179, 2.179, 1.544], [-2.179, 6.537, 1.544], [-4.358, 2.179, 3.088], [-4.358, 6.537, 3.088], [-4.358, 10.896, 3.088], [0.0, 2.179, 3.088], [0.0, 6.537, 3.088], [-4.358, 4.358, 4.62], [-4.358, 8.716, 4.62], [0.0, 0.0, 4.62], [0.0, 4.358, 4.62], [0.0, 8.716, 4.62], [-6.537, 4.358, 6.152], [2.179, 4.358, 6.152], [2.179, 8.716, 6.152], [-2.179, 4.358, 6.152], [-2.179, 8.716, 6.152], [-2.202, 10.899, 7.694], [-6.486, 6.542, 7.762], [2.108, 6.484, 7.719], [-2.144, 2.198, 7.645], [-2.152, 6.559, 7.692], [-4.318, 2.223, 9.161], [-4.397, 10.783, 9.216], [-0.016, 2.265, 9.276], [-4.254, 6.552, 9.323], [-0.069, 6.419, 9.344], [0.972, 8.675, 10.321], [3.488, 8.686, 10.282], [-3.522, 4.323, 10.706], [-3.998, 8.727, 10.976], [-0.647, 4.267, 11.104], [-6.685, 8.156, 11.916], [0.289, 10.089, 12.652], [-1.742, 6.722, 12.893], [-8.767, 4.381, 12.943], [-5.156, 5.454, 13.025], [-2.714, 9.197, 13.109], [1.391, 7.591, 13.17], [-2.75, 4.005, 13.51], [-5.056, 10.283, 13.554], [-1.967, 11.693, 13.897], [0.404, 5.102, 13.798], [-7.318, 6.416, 14.604], [-3.955, 7.404, 14.791], [-1.926, 0.927, 14.901], [-0.727, 8.448, 15.047], [-0.852, 3.33, 15.344], [-4.139, 2.318, 15.396], [-3.06, 9.859, 15.406], [-6.252, 8.74, 15.431], [-1.641, 5.802, 15.842], [-4.111, 12.172, 15.778], [-4.726, 4.718, 15.794], [1.592, 6.858, 15.878], [2.901, 8.408, 17.29], [-0.237, 7.016, 17.499], [-6.858, 4.894, 16.903], [-3.651, 6.229, 17.243], [-2.332, 8.25, 17.301], [-5.907, 7.078, 17.303], [0.651, 9.281, 17.341], [-0.185, 1.758, 17.288], [-4.886, 9.975, 17.341], [0.58, 4.493, 17.321], [-1.631, 11.089, 17.293], [-2.701, 3.456, 17.32], [-3.83, 12.364, 18.715], [1.82, 6.949, 18.804], [-4.99, 4.705, 18.708], [-1.874, 5.733, 18.748], [-3.008, 9.856, 19.262], [-6.309, 8.795, 19.292], [-4.164, 2.196, 19.257], [-0.83, 3.347, 19.283], [-1.845, 0.92, 19.738], [-0.764, 8.426, 19.747], [-7.259, 6.249, 19.603], [-4.06, 7.407, 19.69], [-5.042, 10.604, 20.894], [0.329, 5.288, 20.74], [-6.22, 3.048, 20.802], [-2.979, 4.076, 20.755], [-8.484, 4.452, 21.217], [1.382, 7.687, 21.214], [-5.226, 5.522, 21.225], [-1.996, 6.54, 21.223], [-0.401, 2.632, 21.724], [0.325, 10.059, 21.731], [-6.019, 8.02, 21.781], [-2.767, 9.065, 21.776], [-2.495, 2.676, 23.034], [-1.408, 10.468, 23.25], [0.682, 4.181, 23.225], [-4.613, 9.275, 23.544], [-3.597, 11.497, 23.229], [2.084, 6.127, 23.193], [-4.639, 3.895, 23.146], [-1.619, 4.892, 23.216], [2.748, 8.873, 23.168], [-0.507, 7.703, 23.162], [-7.104, 5.696, 23.174], [-3.806, 6.732, 23.184]]}}, {"contact_face": "(10-10)", "contact_strains_percent": [-1.9, -5.8], "area_angstrom2": 114.0, "formula": "Al24Ga24Ru30Sb58Si30Zr40", "electron_barrier_eV": 0.66, "hole_barrier_eV": 0.19, "interface_energy_J_per_m2": 1.06, "rough_electron_barriers_at_the_semiconductors_upper_and_lower_faces_from_the_field_in_its_middle_eV": [0.82, 0.49], "k_mesh": [4, 2, 1], "largest_force_eV_per_angstrom": 0.091, "relaxation_settled": true, "thickest_mixed_layer_angstrom": 0.0, "contact_atoms": 100, "contact_atoms_over_3.6_angstrom_from_the_semiconductors": 68, "structure_from_the_learned_potential": {"lattice_angstrom": [[4.358, 8.716, 0.0], [-8.716, 8.716, 0.0], [-0.054, 1.821, 41.292]], "species": ["Ru", "Ru", "Ru", "Ru", "Ru", "Si", "Si", "Si", "Si", "Si", "Zr", "Zr", "Zr", "Zr", "Zr", "Zr", "Zr", "Zr", "Zr", "Zr", "Sb", "Sb", "Sb", "Sb", "Sb", "Sb", "Sb", "Sb", "Al", "Al", "Al", "Al", "Al", "Al", "Sb", "Sb", "Sb", "Sb", "Sb", "Sb", "Ga", "Ga", "Ga", "Ga", "Ga", "Ga", "Sb", "Sb", "Sb", "Sb", "Sb", "Sb", "Al", "Al", "Al", "Al", "Al", "Al", "Sb", "Sb", "Sb", "Sb", "Sb", "Sb", "Ga", "Ga", "Ga", "Ga", "Ga", "Ga", "Sb", "Sb", "Sb", "Sb", "Sb", "Sb", "Al", "Al", "Al", "Al", "Al", "Al", "Sb", "Sb", "Sb", "Sb", "Sb", "Sb", "Ga", "Ga", "Ga", "Ga", "Ga", "Ga", "Sb", "Sb", "Sb", "Sb", "Sb", "Sb", "Al", "Al", "Al", "Al", "Al", "Al", "Sb", "Sb", "Sb", "Sb", "Sb", "Sb", "Ga", "Ga", "Ga", "Ga", "Ga", "Ga", "Sb", "Sb", "Sb", "Sb", "Sb", "Sb", "Sb", "Sb", "Zr", "Zr", "Zr", "Zr", "Zr", "Zr", "Zr", "Zr", "Zr", "Zr", "Si", "Si", "Si", "Si", "Si", "Ru", "Ru", "Ru", "Ru", "Ru", "Si", "Si", "Si", "Si", "Si", "Ru", "Ru", "Ru", "Ru", "Ru", "Zr", "Zr", "Zr", "Zr", "Zr", "Ru", "Ru", "Ru", "Ru", "Ru", "Si", "Si", "Si", "Si", "Si", "Zr", "Zr", "Zr", "Zr", "Zr", "Zr", "Zr", "Zr", "Zr", "Zr", "Si", "Si", "Si", "Si", "Si", "Ru", "Ru", "Ru", "Ru", "Ru", "Si", "Si", "Si", "Si", "Si", "Ru", "Ru", "Ru", "Ru", "Ru", "Zr", "Zr", "Zr", "Zr", "Zr"], "cartesian_positions_angstrom": [[-4.465, 14.467, -16.23], [-1.875, 4.222, -16.24], [-2.692, 7.269, -16.254], [-3.684, 11.208, -16.197], [3.422, 9.118, -16.15], [0.253, 12.122, -15.777], [-6.004, 10.386, -15.744], [-5.006, 6.73, -15.776], [1.941, 5.117, -15.736], [1.098, 8.617, -15.639], [-2.084, 13.255, -15.266], [-0.364, 6.386, -15.256], [0.449, 3.001, -15.092], [-7.148, 8.025, -15.027], [-1.136, 9.953, -14.973], [-4.0, 8.946, -14.614], [-5.102, 12.341, -14.216], [-3.326, 5.453, -14.193], [2.65, 7.082, -14.002], [1.772, 10.798, -14.025], [-0.18, 0.758, -13.339], [-3.55, 14.509, -13.085], [-0.774, 12.152, -12.832], [1.519, 4.452, -12.308], [-5.765, 8.896, -12.293], [-1.468, 4.281, -12.245], [-2.244, 8.611, -12.209], [0.808, 8.662, -12.201], [-6.594, 6.757, -10.878], [2.09, 6.672, -10.804], [2.129, 10.749, -10.809], [-2.032, 10.897, -10.753], [-6.464, 11.01, -10.788], [-2.196, 6.399, -10.672], [-4.454, 6.448, -9.27], [-4.284, 11.024, -9.267], [-4.396, 15.335, -9.28], [0.018, 2.072, -9.296], [-0.012, 6.51, -9.152], [0.056, 10.897, -9.131], [-4.365, 4.356, -7.645], [-4.353, 8.731, -7.764], [-4.353, 13.153, -7.693], [0.001, -0.001, -7.662], [-0.006, 4.272, -7.716], [-0.002, 8.699, -7.652], [-2.179, 13.075, -6.152], [-6.537, 8.716, -6.152], [2.179, 4.358, -6.152], [2.179, 8.716, -6.152], [-2.179, 4.358, -6.152], [-2.179, 8.716, -6.152], [-2.179, 10.896, -4.608], [-6.537, 6.537, -4.608], [-6.537, 10.896, -4.608], [2.179, 6.537, -4.608], [-2.179, 2.179, -4.608], [-2.179, 6.537, -4.608], [0.0, 10.896, -3.064], [-4.358, 6.537, -3.064], [-4.358, 10.896, -3.064], [-4.358, 15.254, -3.064], [0.0, 2.179, -3.064], [0.0, 6.537, -3.064], [-4.358, 4.358, -1.532], [-4.358, 8.716, -1.532], [-4.358, 13.075, -1.532], [0.0, 0.0, -1.532], [0.0, 4.358, -1.532], [0.0, 8.716, -1.532], [-2.179, 13.075, 0.0], [-6.537, 8.716, 0.0], [2.179, 4.358, 0.0], [2.179, 8.716, 0.0], [-2.179, 4.358, 0.0], [-2.179, 8.716, 0.0], [-2.179, 10.896, 1.544], [-6.537, 6.537, 1.544], [-6.537, 10.896, 1.544], [2.179, 6.537, 1.544], [-2.179, 2.179, 1.544], [-2.179, 6.537, 1.544], [0.0, 10.896, 3.088], [-4.358, 6.537, 3.088], [-4.358, 10.896, 3.088], [-4.358, 15.254, 3.088], [0.0, 2.179, 3.088], [0.0, 6.537, 3.088], [-4.358, 4.358, 4.62], [-4.358, 8.716, 4.62], [-4.358, 13.075, 4.62], [0.0, 0.0, 4.62], [0.0, 4.358, 4.62], [0.0, 8.716, 4.62], [-2.179, 13.075, 6.152], [-6.537, 8.716, 6.152], [2.179, 4.358, 6.152], [2.179, 8.716, 6.152], [-2.179, 4.358, 6.152], [-2.179, 8.716, 6.152], [-2.106, 10.895, 7.756], [-6.576, 6.496, 7.656], [-6.611, 10.932, 7.694], [2.072, 6.541, 7.692], [-2.127, 2.163, 7.728], [-2.118, 6.559, 7.685], [-4.356, 6.596, 9.103], [-4.432, 15.146, 9.151], [-4.406, 10.84, 9.181], [-0.024, 6.561, 9.334], [-0.002, 2.292, 9.36], [0.121, 10.911, 9.351], [-7.911, 8.652, 10.3], [-5.398, 8.672, 10.387], [-3.943, 4.553, 10.708], [-4.33, 12.976, 10.752], [-0.249, 8.757, 11.055], [0.126, 4.492, 11.134], [-1.904, 13.136, 11.944], [-2.581, 10.31, 12.343], [-2.178, 5.614, 12.724], [-4.211, 16.561, 12.808], [-5.806, 12.222, 13.008], [-4.961, 8.461, 13.069], [1.744, 6.998, 13.3], [1.152, 10.56, 13.321], [-0.686, 8.297, 13.826], [0.405, 4.617, 14.003], [-2.127, 14.979, 14.236], [-7.177, 9.924, 14.397], [-1.16, 11.726, 14.507], [-4.154, 10.689, 14.961], [-3.468, 7.185, 15.242], [-5.22, 14.266, 15.16], [2.778, 9.075, 15.156], [-2.564, 3.954, 15.183], [-1.066, 6.16, 15.693], [-0.283, 2.641, 15.688], [-2.009, 9.429, 15.81], [-3.742, 16.455, 15.821], [-2.993, 13.036, 15.816], [1.162, 6.896, 16.182], [0.304, 10.021, 16.173], [-6.692, 11.994, 16.219], [-5.796, 8.312, 16.255], [-5.038, 5.151, 16.269], [1.67, 8.795, 17.669], [0.464, 12.131, 17.447], [-4.622, 6.896, 17.866], [-5.336, 10.452, 17.473], [2.308, 5.257, 17.624], [-2.652, 5.579, 17.668], [-3.495, 8.958, 17.685], [-4.449, 12.697, 17.706], [3.479, 7.306, 17.701], [-1.83, 2.315, 17.634], [-0.969, 7.93, 17.771], [-2.073, 11.356, 17.716], [-2.791, 14.899, 17.799], [-8.045, 9.711, 17.674], [-0.168, 4.483, 17.655], [1.167, 6.792, 19.114], [0.26, 10.288, 19.102], [-4.915, 4.796, 19.16], [-5.852, 8.63, 19.113], [-6.673, 11.88, 19.091], [-1.128, 6.023, 19.663], [-2.037, 9.532, 19.679], [-2.898, 12.987, 19.703], [-3.768, 16.554, 19.671], [-0.272, 2.602, 19.625], [2.677, 9.073, 20.136], [-2.566, 3.77, 20.058], [-3.391, 7.253, 20.19], [-4.324, 10.756, 20.078], [-5.166, 14.259, 20.115], [-0.352, 8.163, 21.138], [-1.279, 11.604, 21.278], [-6.446, 6.4, 21.126], [-7.359, 9.936, 21.177], [0.507, 4.663, 21.222], [1.917, 6.959, 21.642], [1.022, 10.424, 21.678], [-4.197, 5.116, 21.652], [-5.081, 8.677, 21.616], [-5.934, 12.168, 21.633], [-4.531, 16.484, 22.182], [-1.03, 2.369, 22.212], [-1.856, 5.727, 22.162], [-2.801, 9.49, 22.179], [-3.612, 12.658, 22.196], [0.38, 0.913, 23.721], [-0.757, 4.318, 23.813], [-1.452, 7.85, 23.48], [-2.552, 11.276, 23.968], [-3.316, 14.78, 23.472], [0.417, 6.419, 23.614], [-0.512, 10.091, 23.684], [-1.362, 13.408, 23.656], [-6.546, 8.123, 23.61], [1.226, 3.154, 23.624], [2.001, 8.836, 23.644], [-3.233, 3.552, 23.662], [-4.056, 7.047, 23.506], [-5.116, 10.506, 23.587], [-5.836, 14.077, 23.566]]}, "structure_relaxed_in_r2scan": {"lattice_angstrom": [[4.358, 8.716, 0.0], [-8.716, 8.716, 0.0], [0.064, 1.83, 41.307]], "species": ["Ru", "Ru", "Ru", "Ru", "Ru", "Si", "Si", "Si", "Si", "Si", "Zr", "Zr", "Zr", "Zr", "Zr", "Zr", "Zr", "Zr", "Zr", "Zr", "Sb", "Sb", "Sb", "Sb", "Sb", "Sb", "Sb", "Sb", "Al", "Al", "Al", "Al", "Al", "Al", "Sb", "Sb", "Sb", "Sb", "Sb", "Sb", "Ga", "Ga", "Ga", "Ga", "Ga", "Ga", "Sb", "Sb", "Sb", "Sb", "Sb", "Sb", "Al", "Al", "Al", "Al", "Al", "Al", "Sb", "Sb", "Sb", "Sb", "Sb", "Sb", "Ga", "Ga", "Ga", "Ga", "Ga", "Ga", "Sb", "Sb", "Sb", "Sb", "Sb", "Sb", "Al", "Al", "Al", "Al", "Al", "Al", "Sb", "Sb", "Sb", "Sb", "Sb", "Sb", "Ga", "Ga", "Ga", "Ga", "Ga", "Ga", "Sb", "Sb", "Sb", "Sb", "Sb", "Sb", "Al", "Al", "Al", "Al", "Al", "Al", "Sb", "Sb", "Sb", "Sb", "Sb", "Sb", "Ga", "Ga", "Ga", "Ga", "Ga", "Ga", "Sb", "Sb", "Sb", "Sb", "Sb", "Sb", "Sb", "Sb", "Zr", "Zr", "Zr", "Zr", "Zr", "Zr", "Zr", "Zr", "Zr", "Zr", "Si", "Si", "Si", "Si", "Si", "Ru", "Ru", "Ru", "Ru", "Ru", "Si", "Si", "Si", "Si", "Si", "Ru", "Ru", "Ru", "Ru", "Ru", "Zr", "Zr", "Zr", "Zr", "Zr", "Ru", "Ru", "Ru", "Ru", "Ru", "Si", "Si", "Si", "Si", "Si", "Zr", "Zr", "Zr", "Zr", "Zr", "Zr", "Zr", "Zr", "Zr", "Zr", "Si", "Si", "Si", "Si", "Si", "Ru", "Ru", "Ru", "Ru", "Ru", "Si", "Si", "Si", "Si", "Si", "Ru", "Ru", "Ru", "Ru", "Ru", "Zr", "Zr", "Zr", "Zr", "Zr"], "cartesian_positions_angstrom": [[-4.535, 14.23, -16.214], [-1.97, 4.085, -16.244], [-2.822, 7.211, -16.182], [-3.817, 11.148, -16.183], [3.267, 9.452, -16.106], [0.141, 12.004, -15.745], [-6.157, 10.36, -15.73], [-5.167, 6.711, -15.725], [1.825, 5.151, -15.708], [1.026, 8.632, -15.579], [-2.175, 13.193, -15.226], [-0.494, 6.376, -15.186], [0.335, 3.058, -14.966], [-7.276, 8.046, -14.933], [-1.314, 9.897, -14.894], [-4.154, 8.938, -14.617], [-5.179, 12.345, -14.257], [-3.39, 5.364, -14.241], [2.657, 7.048, -13.962], [1.65, 10.804, -13.836], [-0.315, 0.762, -13.237], [-3.611, 14.454, -13.013], [-0.866, 12.168, -12.788], [1.508, 4.415, -12.262], [-5.882, 8.877, -12.203], [-1.433, 4.409, -12.303], [-2.663, 8.718, -12.131], [0.312, 8.313, -12.921], [-6.6, 6.666, -10.797], [2.242, 6.781, -11.006], [2.119, 10.767, -10.958], [-2.06, 10.949, -10.68], [-6.521, 11.008, -10.683], [-2.151, 6.479, -10.666], [-4.409, 6.428, -9.24], [-4.302, 11.032, -9.204], [-4.412, 15.311, -9.224], [-0.065, 2.123, -9.268], [0.102, 6.605, -9.251], [0.095, 10.845, -9.145], [-4.359, 4.309, -7.644], [-4.354, 8.721, -7.74], [-4.353, 13.161, -7.647], [-0.007, 0.017, -7.662], [0.001, 4.359, -7.745], [0.008, 8.694, -7.635], [-2.179, 13.075, -6.152], [-6.537, 8.716, -6.152], [2.179, 4.358, -6.152], [2.179, 8.716, -6.152], [-2.179, 4.358, -6.152], [-2.179, 8.716, -6.152], [-2.179, 10.896, -4.608], [-6.537, 6.537, -4.608], [-6.537, 10.896, -4.608], [2.179, 6.537, -4.608], [-2.179, 2.179, -4.608], [-2.179, 6.537, -4.608], [0.0, 10.896, -3.064], [-4.358, 6.537, -3.064], [-4.358, 10.896, -3.064], [-4.358, 15.254, -3.064], [0.0, 2.179, -3.064], [0.0, 6.537, -3.064], [-4.358, 4.358, -1.532], [-4.358, 8.716, -1.532], [-4.358, 13.075, -1.532], [0.0, 0.0, -1.532], [0.0, 4.358, -1.532], [0.0, 8.716, -1.532], [-2.179, 13.075, 0.0], [-6.537, 8.716, 0.0], [2.179, 4.358, 0.0], [2.179, 8.716, 0.0], [-2.179, 4.358, 0.0], [-2.179, 8.716, 0.0], [-2.179, 10.896, 1.544], [-6.537, 6.537, 1.544], [-6.537, 10.896, 1.544], [2.179, 6.537, 1.544], [-2.179, 2.179, 1.544], [-2.179, 6.537, 1.544], [0.0, 10.896, 3.088], [-4.358, 6.537, 3.088], [-4.358, 10.896, 3.088], [-4.358, 15.254, 3.088], [0.0, 2.179, 3.088], [0.0, 6.537, 3.088], [-4.358, 4.358, 4.62], [-4.358, 8.716, 4.62], [-4.358, 13.075, 4.62], [0.0, 0.0, 4.62], [0.0, 4.358, 4.62], [0.0, 8.716, 4.62], [-2.179, 13.075, 6.152], [-6.537, 8.716, 6.152], [2.179, 4.358, 6.152], [2.179, 8.716, 6.152], [-2.179, 4.358, 6.152], [-2.179, 8.716, 6.152], [-2.092, 10.905, 7.756], [-6.573, 6.49, 7.658], [-6.599, 10.94, 7.697], [2.094, 6.539, 7.685], [-2.139, 2.167, 7.722], [-2.13, 6.556, 7.669], [-4.355, 6.621, 9.099], [-4.421, 15.168, 9.18], [-4.386, 10.872, 9.192], [-0.025, 6.586, 9.293], [-0.012, 2.335, 9.346], [0.122, 10.91, 9.376], [-7.904, 8.716, 10.271], [-5.4, 8.704, 10.385], [-3.916, 4.584, 10.7], [-4.293, 12.995, 10.785], [-0.191, 8.717, 11.04], [0.141, 4.538, 11.076], [-1.88, 13.116, 11.956], [-2.534, 10.261, 12.387], [-2.202, 5.654, 12.745], [-4.128, 16.604, 12.768], [-5.83, 12.164, 13.055], [-4.964, 8.468, 13.058], [1.825, 6.961, 13.27], [1.139, 10.548, 13.303], [-0.572, 8.24, 13.826], [0.381, 4.609, 13.927], [-2.147, 14.992, 14.236], [-7.14, 9.904, 14.522], [-1.165, 11.709, 14.51], [-4.162, 10.698, 14.997], [-3.5, 7.148, 15.218], [-5.232, 14.268, 15.213], [2.837, 9.073, 15.088], [-2.577, 3.939, 15.144], [-1.065, 6.131, 15.671], [-0.272, 2.676, 15.696], [-2.021, 9.387, 15.762], [-3.75, 16.421, 15.858], [-2.982, 13.028, 15.838], [1.195, 6.789, 16.221], [0.313, 10.01, 16.157], [-6.687, 12.139, 16.204], [-5.77, 8.246, 16.283], [-5.034, 5.14, 16.274], [1.735, 8.792, 17.605], [0.471, 12.111, 17.451], [-4.64, 6.865, 17.963], [-5.422, 10.415, 17.423], [2.321, 5.236, 17.864], [-2.655, 5.572, 17.684], [-3.508, 8.944, 17.684], [-4.44, 12.651, 17.725], [3.493, 7.277, 17.772], [-1.814, 2.319, 17.656], [-0.975, 7.912, 17.726], [-2.063, 11.313, 17.702], [-2.811, 14.868, 17.824], [-8.103, 9.68, 17.7], [-0.169, 4.5, 17.689], [1.125, 6.924, 19.15], [0.284, 10.186, 19.093], [-4.906, 4.746, 19.189], [-5.868, 8.633, 19.156], [-6.65, 11.783, 19.103], [-1.14, 6.037, 19.678], [-2.048, 9.495, 19.664], [-2.887, 12.951, 19.718], [-3.757, 16.545, 19.715], [-0.241, 2.602, 19.643], [2.69, 9.089, 20.164], [-2.549, 3.741, 20.068], [-3.381, 7.244, 20.289], [-4.326, 10.724, 20.079], [-5.109, 14.268, 20.265], [-0.373, 8.177, 21.17], [-1.275, 11.553, 21.285], [-6.404, 6.39, 21.106], [-7.402, 9.908, 21.271], [0.584, 4.691, 21.13], [1.909, 7.008, 21.686], [1.029, 10.41, 21.707], [-4.19, 5.056, 21.673], [-5.1, 8.676, 21.665], [-5.918, 12.119, 21.67], [-4.535, 16.482, 22.208], [-1.021, 2.399, 22.248], [-1.838, 5.637, 22.157], [-2.831, 9.504, 22.2], [-3.595, 12.614, 22.2], [0.184, 0.851, 23.982], [-0.471, 4.449, 23.726], [-1.698, 7.762, 23.423], [-2.528, 11.208, 24.015], [-3.264, 14.723, 23.463], [0.367, 6.689, 23.642], [-0.497, 9.961, 23.733], [-1.332, 13.263, 23.676], [-6.606, 8.213, 23.641], [1.275, 2.946, 23.633], [2.018, 8.879, 23.704], [-3.131, 3.543, 23.665], [-4.228, 6.946, 23.58], [-5.067, 10.496, 23.652], [-5.941, 14.051, 23.612]]}}], "notes_on_the_results": {"notes": ["in cells 1 and 2 the two interfaces together are rich in the semiconductor's anions, as the search could choose among a face's endings and add atoms; a real contact with fewer to draw on could have another barrier", "the search could add or remove atoms at the chemical potentials given, as if from a reservoir, and the interface energy includes what that gained; had the two crystals been their only source, with pure elements left over or the alloy's proportions shifted, the same cells would give 2.48 J/m², or less if those elements reacted in turn", "along (001) this ordered alloy is a stack of pure planes, and the search tried only three of each face's four endings, so which parent compound's layer meets the contact, and a surplus of up to a plane, may come from that limit or from only a slight preference"]}, "run_times": ["structure search with the learned potential PET-MAD, 2 runs (169 to 206 atoms): 829 to 1,007 s each on 16 vCPUs (AMD EPYC).", "r²SCAN relaxation in our DFT code (169 atoms): 1,305 s on 16 vCPUs (Intel Xeon).", "r²SCAN single point in our DFT code (169 atoms): 398 s on 60 vCPUs (AMD EPYC).", "r²SCAN relaxation in our DFT code (206 atoms): 1,053 s on 60 vCPUs (AMD EPYC).", "r²SCAN single point in our DFT code (206 atoms): 310 s on 60 vCPUs (Intel Xeon)."]}